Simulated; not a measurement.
{"formula": "BaCaPd", "space_group": "Pmma", "property": "plasma frequency and Fermi velocity", "method": {"name": "r²SCAN+rVV10", "program": "The DFT code and BoltzTraP2 26.3.1", "known_error": "In our tests on 28 metals, its plasma frequencies missed the measured ones by 13% in the median and were mostly too high, most of all in the magnets Fe and FeSn, at 1.7 and 2.6 times the measured."}, "notes": ["BoltzTraP2 interpolated the bands from 2970 irreducible k-points. The sums over the Fermi surface are at 300 K, without spin–orbit coupling. The plasma frequency is Drude's, unscreened. All electrons are taken to have one mean free path λ, which isn't calculated. Correlations that make electrons heavier are left out."], "structure": {"cell": {"a": 4.437, "b": 3.962, "c": 11.667}, "sites": [["Ba", "2e", 0.25, 0, 0.1467], ["Ca", "2f", 0.25, 0.5, 0.6161], ["Pd", "2e", 0.25, 0, 0.4201]], "relaxed_in": "r²SCAN+rVV10", "starting_structure": "a calculated one from the Alexandria database"}, "values": {"plasma_frequency_eV": 1.91, "rms_fermi_velocity_1e5_m_per_s": 4.17, "resistivity_times_mean_free_path_1e-16_ohm_m2": 60.5, "lowest_plasma_frequency_eV": 1.78, "highest_plasma_frequency_eV": 1.98, "resistivity_times_mean_free_path_along_best_axis_1e-16_ohm_m2": 57.0, "resistivity_times_mean_free_path_along_worst_axis_1e-16_ohm_m2": 66.4}, "ground_state": {"method": "r²SCAN+rVV10", "program": "dft", "energy_above_hull_meV_per_atom": 58, "magnetic_order": "none"}, "notes_on_the_results": {"notes": ["The plasma frequency is 1.98 eV along a, 1.97 along c and 1.78 along b, with a root mean square of 1.91. On their own k-mesh, these sums have 0.27 states per eV and atom at the Fermi level.", "The resistivity times λ is 57.0 × 10⁻¹⁶ Ω m² along a, 58.9 along c and 66.4 along b, with a harmonic mean of 60.5."]}, "run_times": {"this_property": ["r²SCAN+rVV10 single point with band energies, 10 runs (6 atoms, 240 k-points): from 7 s (bands at 80 k-points) to 24 s (bands at 1,188 k-points) on 16 vCPUs (Intel Xeon), summing to 2.2 min.", "BoltzTraP2, band interpolation and Boltzmann transport, 5 runs (6 atoms, 4 bands): from 2 s (80 irreducible k-points) to 47 s (2,970 irreducible k-points) on 4 vCPUs (AMD EPYC), summing to 60 s.", "Together these used 40 vCPU-minutes."]}}